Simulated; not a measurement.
{"formula": "Sb", "space_group": "R-3m", "property": "sound speeds, the Debye temperature, and rough estimates of the thermal conductivity", "method": {"name": "Christoffel's equation for sound, starting from the crystal as relaxed in vdW-DF2", "program": "VASP 6.6.1", "run_in": "vdW-DF2", "by_quantity": ["Debye temperature, longitudinal speed of sound, transverse speed of sound: vdW-DF2, from the elastic constants"], "in_general": "The elastic constants, from strained cells in the ground state's own method, give the speeds and the Debye temperature. Cahill's model gives the conductivity of a glass, and Slack's formula a rough one for the crystal, with no scattering calculated and the anharmonicity guessed from Poisson's ratio. In our test on 51 measured crystals, with r²SCAN's elastic constants, Slack's was typically off by a factor of 2.6, either way. The ground state's own program gives the stresses. Our own scripts fit the elastic constants to them, and apply the published formulas."}, "structure": {"cell": {"a": 4.47, "c": 13.283}, "sites": [["Sb", "6c", 0, 0, 0.2249]], "relaxed_in": "vdW-DF2", "starting_structure": "a measured one from the Crystallography Open Database"}, "values": {"longitudinal_sound_speed_of_a_polycrystal_in_km/s": 2.58, "shear_sound_speed_of_a_polycrystal_in_km/s": 1.45, "Debye_mean_of_the_sound_speeds_in_km/s": 1.49, "highest_sound_speed_in_any_direction_in_km/s": 3.46, "lowest_sound_speed_in_any_direction_in_km/s": 1.02, "acoustic_impedance_of_a_polycrystal_in_MRayl": 13.6, "Debye_temperature_from_the_elastic_constants_in_K": 131, "least_lattice_thermal_conductivity_at_300_K_by_Cahill's_model_in_W/(m_K)": 0.26, "lattice_thermal_conductivity_at_300_K_by_Slack's_formula_in_W/(m_K)": 2.4}, "notes_on_the_results": {"notes": ["Sound, from the elastic constants by VASP's vdW-DF2: in a polycrystal 2.58 km/s lengthwise and 1.45 in shear, from a bulk modulus of 20.3 GPa, a shear modulus of 11.1 GPa and a density of 5.28 g/cm³. Its acoustic impedance is 13.6 MRayl.", "The three waves' speeds in km/s are 3.35, 2.13 and 1.12 along a; 1.68, 1.42 and 1.42 along c. Over all directions they range from 1.02 to 3.46.", "Debye temperature: 131 K, from a mean speed of 1.49 km/s, which is over the single crystal's directions and weights the slowest waves most.", "Cahill's model gives 0.26 W/(m K) at 300 K for the conductivity that its lattice would have as a glass, which is roughly the least that it could have.", "Slack's formula gives 2.4 W/(m K) at 300 K, for 2 atoms in the primitive cell and a Grüneisen parameter of 1.59, which is only guessed from Poisson's ratio, 0.27. No scattering of phonons was calculated."]}, "run_times": {"this_calculation": ["The learned potential PET-OMat, finite-difference Hessian to precondition DFT's relaxation, 4 runs (2 atoms): 7 to 8 s each on 4 vCPUs (Intel Xeon), summing to 31 s.", "VASP, vdW-DF2 relaxation in a fixed cell for the elastic constants, 4 runs (2 atoms, 18×18×18 k-mesh): from 7.7 min to 9.3 min (both of those: 2 steps) on 16 vCPUs (AMD EPYC), summing to 35 min.", "Together these used 9.3 vCPU-hours."]}}